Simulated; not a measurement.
{"formula": "Rb2LiInAs2", "space_group": "Ibam", "property": "orbital make-up of the electronic states", "method": {"name": "r²SCAN+rVV10, with Löwdin's projections of the states", "program": "our DFT code", "known_error": "In our tests on 61 crystals, our DFT code and VASP agreed within 0.05 eV on a centre and 1 point on a share nine times in ten, but another choice of orbitals often changes a share by 10 to 60% of itself, and typically moves a centre by 0.1 eV, or by 0.3 for an early metal's d and 0.7 for a metal's p."}, "notes": ["Our DFT code projects the states on free atoms' orbitals, made orthogonal by Löwdin's method, and our own script averages over energy, so counts and shares are approximate.", "A shell's centre is the mean energy of the middle 80% of its filled states, over all its element's atoms, and its marks are the means around their 10% and 90% points. Its count includes its share of the bonds, so a formally empty shell has one too.", "Energies are from the valence-band top, and states are counted down to −17 eV. A shell may have gaps between its marks, so its centre is a mean and needn't be a level. Weight in a distant band can pull a mark far out, and the centre too.", "The shares of the highest filled and the lowest empty state are means over any states that are degenerate with them. Those within 0.3 eV can differ, since a flatter band nearby can outweigh that state.", "These states are calculated without spin–orbit coupling, which would split In 5p and Rb 4p.", "The remaining notes are on the crystal's structure and ground state.", "The gap in r²SCAN+rVV10 is typically 20 to 30% too narrow, by our tests."], "caution": "Some of these results are doubtful; see the notes after them.", "structure": {"cell": {"a": 6.516, "b": 15.864, "c": 6.615}, "sites": [["Rb", "8j", 0.235, 0.1748, 0], ["Li", "4a", 0, 0, 0.25], ["In", "4b", 0.5, 0, 0.25], ["As", "8j", 0.2394, 0.4068, 0]], "relaxed_in": "r²SCAN+rVV10", "starting_structure": "a calculated one, made by putting other elements into a structure from the Materials Project or the Crystallography Open Database and relaxing it with the learned potential PET-OMat"}, "values": {"filled_shells": {"Rb 4p": {"electrons_per_atom": 6.0, "centre_eV": -12.01, "lower_mark_eV": -12.2, "upper_mark_eV": -11.8}, "In 5s": {"electrons_per_atom": 1.0, "centre_eV": -5.64, "lower_mark_eV": -10.7, "upper_mark_eV": -4.4}, "In 5p": {"electrons_per_atom": 1.8, "centre_eV": null, "lower_mark_eV": null, "upper_mark_eV": -1.4}, "As 4s": {"electrons_per_atom": 1.7, "centre_eV": -9.67, "lower_mark_eV": -11.0, "upper_mark_eV": -6.4}, "As 4p": {"electrons_per_atom": 4.3, "centre_eV": -1.5, "lower_mark_eV": -3.9, "upper_mark_eV": -0.4}}, "shares_within_0.3_eV_of_the_valence_band_top_percent": {"As 4p": 94, "In 5p": 1, "the rest": 5}, "shares_within_0.3_eV_of_the_conduction_band_bottom_percent": {"As 4s": 23, "As 4p": 19, "In 5s": 8, "the rest": 50}, "shares_of_the_highest_filled_state_percent": {"As 4p": 97, "the rest": 3}, "shares_of_the_lowest_empty_state_percent": {"As 4s": 28, "As 4p": 10, "In 5s": 5, "the rest": 57}}, "ground_state": {"method": "r²SCAN+rVV10", "program": "our DFT code", "energy_above_hull_meV_per_atom": 13, "magnetic_order": "none"}, "notes_on_the_results": {"notes": ["Part of In 5p lies far down, among the s bands, which pull its lower mark down to −10.4 eV, and can pull its centre too, which comes out at −4.32 eV, so neither is given as a value.", "The highest energy at which Rb 4p holds most of the states is −11.78 eV, and the next band begins 0.90 eV above that.", "The rest of the states lies in shells that aren't named, such as most elements' outer s, or in no orbital, as between the atoms. At the conduction-band bottom it is so large that the named shells are a poor description. Most metals' empty p shells aren't projected on, so their neighbours' counts and shares take in part of that weight.", "The remaining notes are on the crystal's structure and ground state.", "The crystal lies 13 meV per atom above another structure of this formula, one built by analogy with a form of K₂LiInAs₂, in space group Cmce."]}, "run_times": {"this_property": ["Our DFT code, r²SCAN+rVV10 single point with density of states (12 atoms, 4×4×4 k-mesh, 9×9×9 k-mesh for the density of states): 53 s on 16 vCPUs (Intel Xeon)."]}}